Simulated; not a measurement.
{"formula": "IrSn", "space_group": "P6/mmm", "property": "Mössbauer parameters", "of": {"nucleus": "119Sn"}, "method": {"name": "r²SCAN", "program": "dft", "known_error": "In our tests its isomer shifts missed 27 measured ones by 0.12 mm/s on average, and its splittings were typically a quarter off, and too large for tin(II)."}, "notes": ["The parameters are for atoms at rest. Velocities are for the γ ray of 23.87 keV. The splitting has the sign of eQVzz, for the excited level's tabulated quadrupole moment Q of −132 mb (Stone, IAEA, INDC(NDS)-0833, 2021). A site's number counts its element's sites in the structure's order.", "The isomer shift is against CaSnO₃ or SnO₂, from the density at the nucleus by a straight line that is fitted to the measured shifts of 27 sites. How well it ranks similar crystals hasn't been tested.", "Spin–orbit coupling is left out, which can move the gradients at and beside Ir and Sn. In our tests it moved some heavy elements' by next to nothing, and Bi's in Bi₂Se₃ by over half."], "values": {"sites": {"Sn1": {"isomer_shift_mm_per_s": 1.82, "quadrupole_splitting_mm_per_s": -3.53, "Vzz_1e21_V_per_m2": 42.6, "asymmetry": 0, "Vzz_axis": "along c"}, "Sn2": {"isomer_shift_mm_per_s": 1.49, "quadrupole_splitting_mm_per_s": 1.62, "Vzz_1e21_V_per_m2": -19.5, "asymmetry": 0, "Vzz_axis": "along c"}}, "mean_isomer_shift_mm_per_s": 1.6}, "structure": {"cell": {"a": 5.62, "c": 4.342}, "sites": [["Ir", "3f", 0.5, 0, 0], ["Sn", "1a", 0, 0, 0], ["Sn", "2d", "1/3", "2/3", 0.5]], "relaxed_in": "r²SCAN", "starting_structure": "a guess, made by putting other elements into another crystal's structure, and relaxing or resizing it with learned potentials"}, "ground_state": {"method": "r²SCAN", "program": "dft", "energy_above_hull_meV_per_atom": 78, "magnetic_order": "none"}, "notes_on_the_results": {"notes": ["By Löwdin's projections, Sn1's valence shell holds 1.53 s and 2.44 p electrons, of which the p orbital along the axis of Vzz holds 0.52 electrons, and the two across it 0.96 each on average; Sn2's valence shell holds 1.38 s and 2.64 p electrons, of which the p orbital along the axis of Vzz holds 1.01 electrons, and the two across it 0.81 each on average. These counts move charge from anions to cations, so they compare only between sites with like neighbours, and to about 0.03 electron. In our tests such counts followed large changes of a gradient, but not always those of about 10%. In a few test crystals an s electron was worth about +3.6 mm/s of shift, and a p electron −0.4.", "The remaining notes are on the crystal's structure and ground state.", "The crystal lies 78 meV per atom above another structure of this formula, a measured one (COD 1522618) in space group P6_3/mmc."]}, "run_times": {"this_property": ["r²SCAN single point with electric field gradients (6 atoms, 4,275 k-points): 7 s on 16 vCPUs (Intel Xeon).", "r²SCAN single point with electric field gradients (6 atoms, 2,160 k-points): 18 s on 4 vCPUs (Intel Xeon).", "r²SCAN single point (6 atoms, 972 k-points): 9 s on 4 vCPUs (AMD EPYC).", "Together these used 3.7 vCPU-minutes."]}}